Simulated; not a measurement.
{"formula": "In2Ge2O7", "space_group": "Fd-3m", "property": "quasiparticle band gap", "method": {"name": "G₀W₀ from r²SCAN, without phonons or spin–orbit coupling, but for the values that name the coupling", "program": "dft", "known_error": "In our tests on 25 oxides such as SnO₂, CaO and LaAlO₃, G₀W₀ from r²SCAN missed 12 measured band gaps by 0.4 eV on average, either way, and lay 0.3 above 13 edges of absorption."}, "notes": ["For the gap with spin–orbit coupling, each band edge is moved as the coupling moves it in r²SCAN.", "Excitons absorb light below this gap: by some tens of meV in a covalent semiconductor, by up to several tenths of an eV in an oxide, and by 1 to 4 eV where molecular ions or separate groups, such as NO₂⁻ or VO₄³⁻, hold them.", "The DFT code gives the quasiparticle levels, and our own scripts extrapolate them in plane waves and k-points and interpolate them onto a denser mesh of k-points."], "structure": {"origin_choice": 2, "cell": {"a": 9.738}, "sites": [["In", "16c", 0, 0, 0], ["Ge", "16d", 0.5, 0.5, 0.5], ["O", "8a", 0.125, 0.125, 0.125], ["O", "48f", 0.4214, 0.125, 0.125]], "relaxed_in": "r²SCAN", "starting_structure": "a calculated one from the Materials Project"}, "values": {"band_gap_eV": 3.44, "gap_type": "indirect", "valence_top_at": "X", "conduction_bottom_at": "Γ", "least_direct_gap_eV": 3.53, "least_direct_gap_at": "Γ", "numerical_error_eV": 0.08, "quasiparticle_weight_at_valence_top": 0.77, "quasiparticle_weight_at_conduction_bottom": 0.84, "gap_between_the_same_states_in_r²SCAN_eV": 2.07, "gap_between_the_same_states_with_bare_exchange_eV": 11.4, "band_gap_with_spin_orbit_eV": 3.44, "least_direct_gap_with_spin_orbit_eV": 3.52}, "measured": ["Measured on In2Ge2O7 (C2/m): band gap 4.43 eV."], "ground_state": {"method": "r²SCAN", "program": "dft", "energy_above_hull_meV_per_atom": 0, "band_gap_eV": 2.07, "magnetic_order": "none"}, "notes_on_the_results": {"notes": ["On 27 k-points, with the screening and the empty bands cut off at 100 eV, G₀W₀'s gap is an unconverged 3.05 eV. Extrapolating the mesh, from 8 and 27 points, changes that by +0.02 eV. Extrapolating the basis, by runs with harder PAW files and cutoffs of up to 260 eV on a coarser mesh, and by a remainder that is fitted to higher cutoffs in small cells, changes it by +0.36 eV. An edge lies between the mesh's points, where the correction is interpolated. The numerical error is about ±0.08 eV, mostly from the basis.", "Spin–orbit coupling changes r²SCAN's gap by under 0.02 eV."]}, "run_times": {"this_property": ["G₀W₀@r²SCAN quasiparticle energies with their ground state, 5 runs (22 atoms): from 9 s (4 k-points, 620 bands, 100 eV screening cutoff) to 54 s (4 k-points, 1,223 bands, 165 eV screening cutoff) on 4 vCPUs (Intel Xeon), summing to 2.0 min.", "G₀W₀@r²SCAN quasiparticle energies with their ground state (22 atoms, 4 k-points, 2,310 bands, 260 eV screening cutoff): 50 s on 16 vCPUs (Intel Xeon).", "r²SCAN single point with band energies (22 atoms, 4×4×4 k-mesh, bands at 3 k-points): 6 s on 4 vCPUs (Intel Xeon).", "r²SCAN+SOC single point with band energies (22 atoms, 4×4×4 k-mesh, with a search for the band edges over many further k-points): 31 s on 16 vCPUs (Intel Xeon).", "Together these used 30 vCPU-minutes."]}}